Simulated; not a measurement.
{"formula": "Sr2InSn3", "space_group": "Cm", "property": "relaxed structure and formation energy", "method": {"name": "r²SCAN", "program": "dft", "known_error": "On alloys and other crystals with few anions or none in our tests, it missed measured formation enthalpies by 0.05 eV per atom and volumes by 1.5% on average. Its competing phases and elements may have used any of our builds. Put on one zero, their energies agreed within 0.13 meV per atom in nine of ten, but about one magnetic run in fifty ended in another state."}, "notes": ["A learned potential took the relaxation's first steps, and DFT finished it. No distortion of lower symmetry was looked for, except any that an order of spins or orbitals brings, so the crystal may be unstable against one.", "The values with spin–orbit coupling rest on a further run, with no atom moved. All the others leave it out.", "The hull is built from a list of measured and predicted phases of these elements, in the same method. Most of those were relaxed by a learned potential and then loosely by DFT, which in a few left the potential's cell as it was.", "The states at the Fermi level are averaged over about 0.1 eV.", "A label such as Sr1 counts that element's sites, in the structure's order.", "The formation energy is relative to fcc Sr (ferromagnetic in r²SCAN, unlike the real metal; the moments lower that metal by about 8 meV per Sr atom), tetragonal In and grey Sn.", "Our list of phases has no other structure of this formula, so none was compared.", "r²SCAN puts grey tin, the reference for Sn, about 0.1 eV per atom too far below white tin, the metal (against the real difference in Mehl et al., arXiv:2010.07168). So a metal's formation energy can be about 0.1 eV too high for each Sn atom, as our fit to measured intermetallics also finds, with a wide scatter. That changes its energy above the hull only where elemental Sn is a competing phase."], "values": {"formation_energy_eV_per_atom": -0.539, "energy_above_hull_meV_per_atom": 79, "cohesive_energy_eV_per_atom": 3.17, "band_gap_eV": 0.0, "states_at_fermi_level_per_eV_per_atom": 0.44, "unenhanced_sommerfeld_coefficient_mJ_per_K2_per_mol_of_atoms": 1.05, "density_g_per_cm3": 5.77, "volume_Å3_per_atom": 30.99, "magnetic_order": "none", "formation_energy_with_spin_orbit_eV_per_atom": -0.54, "band_gap_with_spin_orbit_eV": 0.0, "states_at_fermi_level_with_spin_orbit_per_eV_per_atom": 0.45, "dimensions_of_bonding": 3, "is_polar": true, "nearest_neighbours_Å": {"In–Sn": 2.98, "Sn–Sn": 3.04, "Sr–Sn": 3.45}, "neighbours": {"Sr1": "8 Sn at 3.45 to 3.78 Å, 2 In at 3.55 Å and 2 Sr at 4.09 and 4.18 Å [1 more Sn at 4.43 Å]", "Sr2": "7 Sn (2 at 3.50, 2 at 3.52 and 3 at 3.58 Å), 3 In (2 at 3.58 and 1 at 3.77 Å) and 2 Sr at 4.09 and 4.18 Å", "In": "4 Sn (2 at 2.98, 1 at 3.05 and 1 at 3.25 Å) and 5 Sr (2 at 3.55, 2 at 3.58 and 1 at 3.77 Å)", "Sn1": "3 Sn (2 at 3.04 and 1 at 3.28 Å), 1 In at 3.05 Å and 5 Sr (2 at 3.45 and 3 at 3.58 Å)", "Sn2": "3 Sn (2 at 3.04 and 1 at 3.05 Å), 1 In at 3.25 Å and 5 Sr (2 at 3.52, 2 at 3.57 and 1 at 3.78 Å) [1 more Sr at 4.31 Å]", "Sn3": "2 In at 2.98 Å, 2 Sn at 3.05 and 3.28 Å and 5 Sr (2 at 3.50, 1 at 3.55 and 2 at 3.61 Å)"}, "lowest_mixture_of_other_formulas": [{"formula": "SrSn2", "space_group": "P6_3mc", "share_of_atoms": 0.5, "formation_energy_eV_per_atom": -0.604, "structure_is_by_analogy": true}, {"formula": "SrInSn", "space_group": "P6_3/mmc", "share_of_atoms": 0.5, "formation_energy_eV_per_atom": -0.633, "structure_is_by_analogy": true}], "energy_above_that_mixture_meV_per_atom": 79}, "structure": {"cell": {"a": 12.518, "b": 4.747, "c": 7.857, "beta": 127.21}, "sites": [["Sr", "2a", 0, 0, 0], ["Sr", "2a", 0.1291, 0, 0.6305], ["In", "2a", 0.4062, 0, 0.2237], ["Sn", "2a", 0.4087, 0, 0.6145], ["Sn", "2a", 0.7187, 0, 0.4065], ["Sn", "2a", 0.7271, 0, 0.027]], "relaxed_in": "r²SCAN", "before_relaxation": {"source": "a calculated one from the Alexandria database", "space_group": "Cm", "cell": {"a": 12.516, "b": 4.832, "c": 7.869, "beta": 127.76}, "sites": [["Sr", "2a", 0, 0, 0], ["Sr", "2a", 0.1277, 0, 0.6289], ["In", "2a", 0.4059, 0, 0.2211], ["Sn", "2a", 0.4087, 0, 0.6146], ["Sn", "2a", 0.7174, 0, 0.4079], ["Sn", "2a", 0.7245, 0, 0.0235]]}}, "notes_on_the_results": {"notes": ["No lower state came from starting with parallel or opposed spins."]}, "run_times": {"relaxation_and_ground_state": ["The learned potential PET-MAD, first guess at the structure, which DFT may not use (6 atoms): 12 s on 4 vCPUs (Intel Xeon).", "r²SCAN single point, 7 runs (6 atoms): from 11 s (192 k-points, light settings) to 28 s (480 k-points) on 4 vCPUs (AMD EPYC), summing to 2.0 min.", "r²SCAN single point, 4 runs (12 atoms, 96 k-points, spin-polarised, light settings): 10 to 15 s each on 16 vCPUs (AMD EPYC), summing to 49 s.", "r²SCAN relaxation (6 atoms, 240 k-points, 6 steps): 18 s on 16 vCPUs (AMD EPYC).", "r²SCAN single point with band energies (6 atoms, 240 k-points, bands at 339 k-points): 9 s on 16 vCPUs (AMD EPYC).", "r²SCAN single point with density of states (6 atoms, 108 k-points, 864-point k-mesh for the density of states): 10 s on 16 vCPUs (AMD EPYC).", "r²SCAN+SOC single point with density of states (6 atoms, 108 k-points, 864-point k-mesh for the density of states): 32 s on 16 vCPUs (AMD EPYC).", "Together these used 40 vCPU-minutes."]}}